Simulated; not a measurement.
{"formula": "SrRhPdP2", "space_group": "I-4m2", "property": "relaxed structure and formation energy", "method": {"name": "r²SCAN", "program": "dft", "known_error": "On compounds other than oxides and halides in our tests, it missed measured formation enthalpies by 0.06 eV per atom and volumes by 1.6% on average. Its competing phases and elements may have used any of our builds. Put on one zero, their energies agreed within 0.13 meV per atom in nine of ten, but about one magnetic run in fifty ended in another state."}, "notes": ["A learned potential took the relaxation's first steps, and DFT finished it. No distortion of lower symmetry was looked for, except any that an order of spins or orbitals brings, so the crystal may be unstable against one.", "The hull is built from a list of measured and predicted phases of these elements, in the same method. Most of those were relaxed by a learned potential and then loosely by DFT, which in a few left the potential's cell as it was.", "In our tests the cohesive energies of 22 transition metals missed by 0.4 eV per atom on average, and a compound carries its elements' errors in proportion.", "The states at the Fermi level are averaged over about 0.1 eV.", "Our list of phases has no other structure of this formula, so none was compared."], "values": {"formation_energy_eV_per_atom": -0.896, "energy_above_hull_meV_per_atom": 119, "cohesive_energy_eV_per_atom": 4.52, "band_gap_eV": 0.0, "states_at_fermi_level_per_eV_per_atom": 0.61, "unenhanced_sommerfeld_coefficient_mJ_per_K2_per_mol_of_atoms": 1.45, "density_g_per_cm3": 7.0, "volume_Å3_per_atom": 17.03, "magnetic_order": "none", "dimensions_of_bonding": 3, "is_polar": false, "nearest_neighbours_Å": {"P–P": 2.26, "Pd–P": 2.47, "Rh–P": 2.47, "Sr–P": 3.16}, "neighbours": {"Sr": "8 P at 3.16 Å [2 more P at 3.77 Å]", "Rh": "4 P at 2.47 Å and 4 Pd at 2.95 Å [RhP₄ tetrahedron, angles 107 to 115°]", "Pd": "4 P at 2.47 Å and 4 Rh at 2.95 Å [PdP₄ tetrahedron, angles 107 to 115°]", "P": "1 P at 2.26 Å, 2 Rh at 2.47 Å, 2 Pd at 2.47 Å and 4 Sr at 3.16 Å"}, "shortest_distances_of_other_pairs_Å": {"Sr–Rh": 3.22, "Sr–Pd": 3.22}, "lowest_mixture_of_other_formulas": [{"formula": "SrRh2P2", "space_group": "P3_221", "share_of_atoms": 0.417, "formation_energy_eV_per_atom": -1.105, "structure_is_by_analogy": true}, {"formula": "Sr2Pd4P3", "space_group": "I-4m2", "share_of_atoms": 0.3, "formation_energy_eV_per_atom": -0.967, "structure_is_by_analogy": true}, {"formula": "Sr3Pd4P4", "space_group": "Pmmm", "share_of_atoms": 0.183, "formation_energy_eV_per_atom": -1.043, "structure_is_from": "OQMD"}, {"formula": "RhP2", "space_group": "P2_1/c", "share_of_atoms": 0.1, "formation_energy_eV_per_atom": -0.741, "structure_is_from": "the Materials Project"}], "energy_above_that_mixture_meV_per_atom": 119}, "structure": {"cell": {"a": 4.168, "c": 9.801}, "sites": [["Sr", "2a", 0, 0, 0], ["Rh", "2c", 0, 0.5, 0.25], ["Pd", "2d", 0, 0.5, 0.75], ["P", "4e", 0, 0, 0.3849]], "relaxed_in": "r²SCAN", "before_relaxation": {"source": "a calculated one from the Alexandria database", "space_group": "I-4m2", "cell": {"a": 4.2, "c": 9.83}, "sites": [["Sr", "2a", 0, 0, 0], ["Rh", "2c", 0, 0.5, 0.25], ["Pd", "2d", 0, 0.5, 0.75], ["P", "4e", 0, 0, 0.3844]]}}, "notes_on_the_results": {"notes": ["Through its 8 P, Sr shares faces with 4 Sr, edges with 4 Sr, 4 Rh and 4 Pd, and corners with 8 Rh and 8 Pd. Through its 4 P, Rh shares edges with 4 Sr and 4 Pd, and corners with 8 Sr and 4 Rh (Rh–P–Rh 115°). Through its 4 P, Pd shares edges with 4 Sr and 4 Rh, and corners with 8 Sr and 4 Pd (Pd–P–Pd 115°).", "The formation energy is relative to fcc Sr (ferromagnetic in r²SCAN, unlike the real metal; the moments lower that metal by about 8 meV per Sr atom), fcc Rh, fcc Pd (ferromagnetic in r²SCAN, unlike the real metal; the moments lower that metal by about 10 meV per Pd atom) and black P (measured enthalpies usually start from red P or else from white P, which lies higher).", "No lower state came from starting with parallel or opposed spins. The first, coarse run had moments, which died in the relaxation."]}, "run_times": {"relaxation_and_ground_state": ["The learned potential PET-MAD, first guess at the structure, which DFT may not use (5 atoms): 23 s on 4 vCPUs (Intel Xeon).", "r²SCAN single point, 11 runs: from 6 s (5 atoms, 400 k-points, light settings) to 33 s (10 atoms, 216 k-points, spin-polarised, light settings) on 4 vCPUs (AMD EPYC), summing to 2.2 min.", "r²SCAN single point (10 atoms, 256 k-points, spin-polarised, light settings): 18 s on 16 vCPUs (AMD EPYC).", "r²SCAN relaxation, 2 runs (5 atoms, 512 k-points, spin-polarised, 7 steps): 37 to 48 s each on 4 vCPUs.", "r²SCAN single point with band energies (5 atoms, 512 k-points, bands at 284 k-points): 16 s on 4 vCPUs (AMD EPYC).", "Together these used 22 vCPU-minutes."]}}